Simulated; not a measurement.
{"formula": "C11H13N3O8", "space_group": "P-1", "property": "electric field gradients and quadrupole couplings", "method": {"name": "r²SCAN+rVV10", "program": "dft", "known_error": "In our tests on 74 crystals, 83 quadrupole couplings of various elements lay typically 10% from the measured ones, and within 25% four times in five, though small ones can be far off."}, "notes": ["The gradients are for atoms at rest. Vzz is the tensor's principal value of largest size. A coupling is the size of eQVzz/h, for the isotope's tabulated quadrupole moment Q (Stone, IAEA, INDC(NDS)-0833, 2021). A site's number counts its element's sites in the structure's order.", "Our tests had no ²H, and no ¹⁴N in a molecule. Where water or a CH₃, NH₃ or NH₄ group turns, a measured coupling is an average, and can be far smaller.", "The remaining notes are on the crystal's structure and ground state.", "In a crystal of molecules, the gap in r²SCAN+rVV10 was typically 35 to 45% narrower than by G₀W₀ in our tests."], "caution": "Some of these results are doubtful; see the notes after them.", "values": {"sites": {"C1": {"Vzz_1e21_V_per_m2": 2.61, "asymmetry": 0.14}, "C2": {"Vzz_1e21_V_per_m2": 0.99, "asymmetry": 0.78}, "C3": {"Vzz_1e21_V_per_m2": 3.85, "asymmetry": 0.81}, "C4": {"Vzz_1e21_V_per_m2": 4.16, "asymmetry": 0.83}, "C5": {"Vzz_1e21_V_per_m2": 1.15, "asymmetry": 0.71}, "C6": {"Vzz_1e21_V_per_m2": 4.05, "asymmetry": 0.85}, "C7": {"Vzz_1e21_V_per_m2": 3.49, "asymmetry": 0.71}, "C8": {"Vzz_1e21_V_per_m2": 3.19, "asymmetry": 0.63}, "C9": {"Vzz_1e21_V_per_m2": 3.58, "asymmetry": 0.3}, "C10": {"Vzz_1e21_V_per_m2": 2.25, "asymmetry": 0.54}, "C11": {"Vzz_1e21_V_per_m2": 3.56, "asymmetry": 0.64}, "H1": {"Vzz_1e21_V_per_m2": 2.21, "asymmetry": 0.16, "isotope": "2H", "quadrupole_coupling_size_MHz": 0.153, "highest_NQR_line_MHz": 0.121}, "H2": {"Vzz_1e21_V_per_m2": 2.68, "asymmetry": 0.06, "isotope": "2H", "quadrupole_coupling_size_MHz": 0.186, "highest_NQR_line_MHz": 0.142}, "H3": {"Vzz_1e21_V_per_m2": 3.68, "asymmetry": 0.12, "isotope": "2H", "quadrupole_coupling_size_MHz": 0.254, "highest_NQR_line_MHz": 0.198}, "H4": {"Vzz_1e21_V_per_m2": 2.86, "asymmetry": 0.18, "isotope": "2H", "quadrupole_coupling_size_MHz": 0.197, "highest_NQR_line_MHz": 0.157}, "H5": {"Vzz_1e21_V_per_m2": 2.73, "asymmetry": 0.06, "isotope": "2H", "quadrupole_coupling_size_MHz": 0.188, "highest_NQR_line_MHz": 0.144}, "H6": {"Vzz_1e21_V_per_m2": 3.88, "asymmetry": 0.14, "isotope": "2H", "quadrupole_coupling_size_MHz": 0.268, "highest_NQR_line_MHz": 0.211}, "H7": {"Vzz_1e21_V_per_m2": 2.71, "asymmetry": 0.05, "isotope": "2H", "quadrupole_coupling_size_MHz": 0.187, "highest_NQR_line_MHz": 0.143}, "H8": {"Vzz_1e21_V_per_m2": 2.79, "asymmetry": 0.05, "isotope": "2H", "quadrupole_coupling_size_MHz": 0.193, "highest_NQR_line_MHz": 0.147}, "H9": {"Vzz_1e21_V_per_m2": 2.7, "asymmetry": 0.08, "isotope": "2H", "quadrupole_coupling_size_MHz": 0.187, "highest_NQR_line_MHz": 0.144}, "H10": {"Vzz_1e21_V_per_m2": 2.46, "asymmetry": 0.13, "isotope": "2H", "quadrupole_coupling_size_MHz": 0.17, "highest_NQR_line_MHz": 0.133}, "H11": {"Vzz_1e21_V_per_m2": 2.58, "asymmetry": 0.05, "isotope": "2H", "quadrupole_coupling_size_MHz": 0.178, "highest_NQR_line_MHz": 0.136}, "H12": {"Vzz_1e21_V_per_m2": 2.77, "asymmetry": 0.04, "isotope": "2H", "quadrupole_coupling_size_MHz": 0.191, "highest_NQR_line_MHz": 0.145}, "H13": {"Vzz_1e21_V_per_m2": 2.27, "asymmetry": 0.16, "isotope": "2H", "quadrupole_coupling_size_MHz": 0.157, "highest_NQR_line_MHz": 0.124}, "O1": {"Vzz_1e21_V_per_m2": 12.4, "asymmetry": 0.5, "isotope": "17O", "quadrupole_coupling_size_MHz": 7.66, "highest_NQR_line_MHz": 2.2}, "O2": {"Vzz_1e21_V_per_m2": -13.9, "asymmetry": 0.21, "isotope": "17O", "quadrupole_coupling_size_MHz": 8.58, "highest_NQR_line_MHz": 2.55}, "O3": {"Vzz_1e21_V_per_m2": -17.5, "asymmetry": 0.88, "isotope": "17O", "quadrupole_coupling_size_MHz": 10.9, "highest_NQR_line_MHz": 2.93}, "O4": {"Vzz_1e21_V_per_m2": 12.3, "asymmetry": 0.21, "isotope": "17O", "quadrupole_coupling_size_MHz": 7.63, "highest_NQR_line_MHz": 2.27}, "O5": {"Vzz_1e21_V_per_m2": -14.3, "asymmetry": 0.06, "isotope": "17O", "quadrupole_coupling_size_MHz": 8.83, "highest_NQR_line_MHz": 2.65}, "O6": {"Vzz_1e21_V_per_m2": -13.4, "asymmetry": 0.29, "isotope": "17O", "quadrupole_coupling_size_MHz": 8.3, "highest_NQR_line_MHz": 2.45}, "O7": {"Vzz_1e21_V_per_m2": -12.7, "asymmetry": 0.61, "isotope": "17O", "quadrupole_coupling_size_MHz": 7.88, "highest_NQR_line_MHz": 2.22}, "O8": {"Vzz_1e21_V_per_m2": 12.6, "asymmetry": 0.29, "isotope": "17O", "quadrupole_coupling_size_MHz": 7.79, "highest_NQR_line_MHz": 2.3}, "N1": {"Vzz_1e21_V_per_m2": -5.58, "asymmetry": 0.37, "Vzz_axis": "at 89° to the line to its nearest atom, an H", "isotope": "14N", "quadrupole_coupling_size_MHz": 2.76, "highest_NQR_line_MHz": 2.32}, "N2": {"Vzz_1e21_V_per_m2": -10.4, "asymmetry": 0.48, "Vzz_axis": "at 57° to its shortest bond (to C)", "isotope": "14N", "quadrupole_coupling_size_MHz": 5.13, "highest_NQR_line_MHz": 4.46}, "N3": {"Vzz_1e21_V_per_m2": -9.14, "asymmetry": 0.43, "Vzz_axis": "at 58° to its shortest bond (to C)", "isotope": "14N", "quadrupole_coupling_size_MHz": 4.52, "highest_NQR_line_MHz": 3.87}}}, "structure": {"cell": {"a": 5.298, "b": 11.727, "c": 11.517, "alpha": 118.21, "beta": 90.69, "gamma": 95.11}, "sites": [["C", "2i", -0.0023, 0.3476, 0.2473], ["C", "2i", 0.0049, 0.2022, 0.1986], ["C", "2i", 0.0822, 0.6273, 0.8665], ["C", "2i", 0.2246, 0.8838, 0.8834], ["C", "2i", 0.2664, 0.4131, 0.3023], ["C", "2i", 0.2862, 0.5583, 0.3754], ["C", "2i", 0.3282, 0.2786, 0.7559], ["C", "2i", 0.319, 0.8682, 0.2374], ["C", "2i", 0.3994, 0.9331, 0.6049], ["C", "2i", 0.4533, 0.0773, 0.6872], ["C", "2i", 0.4426, 0.6658, 0.1691], ["H", "2i", 0.039, 0.6878, 0.0479], ["H", "2i", 0.0352, 0.1863, 0.2836], ["H", "2i", 0.0361, 0.952, 0.5657], ["H", "2i", 0.1226, 0.7916, 0.4865], ["H", "2i", 0.1679, 0.1691, 0.1385], ["H", "2i", 0.2093, 0.5226, 0.6339], ["H", "2i", 0.1881, 0.3395, 0.7537], ["H", "2i", 0.1784, 0.928, 0.2329], ["H", "2i", 0.3355, 0.3798, 0.3696], ["H", "2i", 0.3881, 0.0569, 0.9565], ["H", "2i", 0.3999, 0.3851, 0.224], ["H", "2i", 0.4013, 0.5612, 0.1105], ["H", "2i", 0.4811, 0.2909, 0.5076], ["O", "2i", 0.0614, 0.3191, 0.0315], ["O", "2i", 0.114, 0.6218, 0.3765], ["O", "2i", 0.1782, 0.6103, 0.6542], ["O", "2i", 0.2384, 1.0016, 0.8947], ["O", "2i", 0.2544, 0.5643, 0.8627], ["O", "2i", 0.3801, 0.8505, 0.9382], ["O", "2i", 0.4292, 0.138, 0.4091], ["O", "2i", 0.488, 0.3889, 0.5635], ["N", "2i", 0.1665, 0.8892, 0.5489], ["N", "2i", 0.276, 0.1504, 0.6848], ["N", "2i", 0.2684, 0.7395, 0.1659]], "relaxed_in": "r²SCAN+rVV10", "starting_structure": "a measured one from the Crystallography Open Database"}, "ground_state": {"method": "r²SCAN+rVV10", "program": "dft", "energy_above_hull_meV_per_atom": 190, "magnetic_order": "none"}, "notes_on_the_results": {"notes": ["By Löwdin's projections, N1's p orbital along the axis of Vzz holds 1.60 electrons, and the two across it 1.30 each on average; N2's p orbital along the axis of Vzz holds 1.62 electrons, and the two across it 1.12 each on average; N3's p orbital along the axis of Vzz holds 1.56 electrons, and the two across it 1.14 each on average. These counts move charge from anions to cations, so they compare only between sites with like neighbours, and to about 0.03 electron. In our tests such counts followed large changes of a gradient, but not always those of about 10%.", "Where the asymmetry is near 1, Vzz's sign and axis say little.", "The remaining notes are on the crystal's structure and ground state.", "Its volume ends 7% smaller than in the measured structure from which it began. The calculation leaves out thermal and zero-point expansion."]}, "run_times": {"this_property": ["r²SCAN+rVV10 single point with electric field gradients (70 atoms, 72 k-points): 25 s on 16 vCPUs (AMD EPYC).", "r²SCAN+rVV10 single point (70 atoms, 72 k-points): 33 s on 16 vCPUs (AMD EPYC).", "Together these used 15 vCPU-minutes."]}}